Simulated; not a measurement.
{"formula": "Ba3Co10O17", "space_group": "R-3m", "property": "vacancy", "of": {"defect": "Co vacancy", "charge": 0}, "method": {"name": "r²SCAN+U (U = 2.3 eV on Co) supercell, relaxed in a fixed cell", "program": "dft", "known_error": ""}, "notes": ["An element's sites are numbered in the order in which the structure lists them.", "The remaining notes are on the crystal's structure and ground state.", "r²SCAN+U can choose the wrong magnetic order, or give one to a crystal that really has none."], "caution": "The crystal's structure or ground state is in some doubt; see the notes after the results.", "structure": {"cell": {"a": 5.683, "c": 35.786}, "sites": [["Ba", "3a", 0, 0, 0], ["Ba", "6c", 0, 0, 0.3995], ["Co", "3b", 0, 0, 0.5], ["Co", "6c", 0, 0, 0.0878], ["Co", "6c", 0, 0, 0.2317], ["Co", "6c", 0, 0, 0.3045], ["Co", "9d", 0.5, 0, 0.5], ["O", "6c", 0, 0, 0.1404], ["O", "9e", 0.5, 0, 0], ["O", "18h", 0.153, 0.847, 0.1971], ["O", "18h", 0.1518, 0.8482, 0.7347]], "relaxed_in": "r²SCAN+U (U = 2.3 eV on Co)", "starting_structure": "a measured one from the Crystallography Open Database"}, "values": {"formation_energy_with_its_atom_put_in_its_element_eV": null, "element_as": null, "change_of_net_moment_muB": null}, "ground_state": {"method": "r²SCAN+U", "program": "dft", "energy_above_hull_meV_per_atom": 43, "magnetic_order": "ferromagnetic", "kind_of_order_is_decided_in_this_method": false}, "notes_on_the_results": {"notes": ["Its energy isn't settled. Its run on the final, finer k-points didn't finish, which leaves only its energy on the relaxation's. In a supercell of 90 atoms that repeats every 9.8 Å, the calculation gave 1.85 eV for the vacancy on Co2, against Co's fitted energy. The cell's net moment changed by +3.15 μB. A lone vacancy's energy in this crystal may be very different, so nothing here counts as a value. A learned potential (PET-OMat) gave DFT its first guess.", "The remaining notes are on the crystal's structure and ground state.", "The magnetic order is undecided, since a search that included doubled cells couldn't be completed, and an order in one may lie lower.", "The ground state's Fermi level lies about 1.5 eV below a gap of about 0.3 eV, with 3 holes between them for every 30 atoms.", "The crystal comes out as a metal with its U, which suits insulators: a U favours moments, and an order of charges or orbitals that would open a gap can be missed."]}, "run_times": {"this_property": ["The learned potential PET-OMat, relaxations of a supercell with a vacancy (89 atoms, 5 defect positions): 79 s on 16 vCPUs (AMD EPYC).", "r²SCAN+U relaxation in a fixed cell, 5 runs (18 k-points, spin-polarised): from 12 min (89 atoms, 14 steps) to 29 min (89 atoms, 10 steps) on 16 vCPUs (AMD EPYC), summing to 94 min.", "r²SCAN+U relaxation in a fixed cell, with its SCF unconverged (89 atoms, 18 k-points, spin-polarised): 31 min on 16 vCPUs (AMD EPYC).", "r²SCAN+U relaxation in a fixed cell, unfinished (89 atoms, 18 k-points, spin-polarised): 6.3 h on 32 vCPUs (AMD EPYC).", "r²SCAN+U single point, 5 runs (spin-polarised): from 32 s (30 atoms, 54 k-points) to 7.3 min (30 atoms, 504 k-points) on 16 vCPUs (AMD EPYC), summing to 19 min.", "r²SCAN+U single point, out of memory (89 atoms, 168 k-points, spin-polarised): 34 s on 32 vCPUs (AMD EPYC).", "Together these used 239 vCPU-hours.", "Its runs, timed or not, include those on the perfect crystal, but not any shared ones behind its element's energy."]}}